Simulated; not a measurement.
{"formula": "KNiF3", "space_group": "Pm-3m", "property": "relaxed structure and ground state", "method": {"name": "LDA", "program": "dft", "in_general": "The crystal is relaxed with density functional theory in a plane-wave PAW code, using LDA, the local density approximation, with spin. DFT starts from a learned potential's guess (PET-MAD or PET-OMat) where that lies near the starting structure, and from the starting structure too where the guess goes far. A few collinear magnetic orders are tried wherever a moment survives, and the relaxation keeps the starting symmetry unless such an order lowers it. All this is at 0 K, for perfectly ordered crystals, without zero-point energy, spin–orbit coupling, a Hubbard U or long-range dispersion forces.", "caveats": ["Its PAW files were made for PBE, and in tests two programs' LDA formation energies typically differed by 0.01 eV per atom, and by 0.02 in oxides."]}, "structure": {"cell": {"a": 3.903}, "sites": [["K", "1a", 0, 0, 0], ["Ni", "1b", 0.5, 0.5, 0.5], ["F", "3c", 0, 0.5, 0.5]], "relaxed_in": "LDA", "starting_structure": "a measured one from the Crystallography Open Database", "before_relaxation": {"space_group": "Pm-3m", "cell": {"a": 4}, "sites": [["K", "1a", 0, 0, 0], ["Ni", "1b", 0.5, 0.5, 0.5], ["F", "3c", 0, 0.5, 0.5]]}}, "values": {"volume_Å3_per_atom": 11.89, "density_g_per_cm3": 4.32, "formation_energy_eV_per_atom": -2.352, "band_gap_eV": 1.02, "least_direct_gap_eV": 1.04, "magnetic_order": "antiferromagnetic", "net_spin_moment_μB_per_formula_unit": 0.0, "largest_atomic_spin_moment_μB": 1.37}, "measured": ["Measured at an unlisted temperature: a = 4.000 Å (Wyckoff, The Structure of Crystals, second edition, 1931; COD 5910032). Cells that old were often given in kX units, and so may be 0.2% too short. The relaxed volume is 7.1% smaller."], "notes_on_the_results": {"notes": ["Relaxed KNiF₃: space group Pm-3m, 5 atoms in the primitive cell, 11.89 Å³ per atom, 4.32 g/cm³", "Neighbours: K has 12 F at 2.76 Å [KF₁₂ cuboctahedron]. Ni has 6 F at 1.95 Å [NiF₆ octahedron]. F has 2 Ni at 1.95 Å (180° apart) and 4 K at 2.76 Å. The shortest K–Ni distance is 3.38 Å, K–K 3.90 Å and Ni–Ni 3.90 Å.", "Formation energy: −2.352 eV per atom, from bcc K (space group Im-3m), ferromagnetic fcc Ni (space group Fm-3m) and F₂ molecules.", "Magnetism: antiferromagnetic, with no net moment. Spins are opposed in all of the Ni–Ni pairs at 3.90 Å and in none at 5.52 Å. The spins form alternating (111) layers, 2.3 Å apart. The pairs that F bridges at over 140° are Ni–F–Ni at 3.90 Å (180°), all opposed. The moments within atomic spheres, whose radii are about 0.4 of each atom's shortest bond and so grow with it, are Ni ±1.37 μB.", "This is the lowest state found from seven collinear starts. On the structure relaxed from parallel spins, rougher runs with fewer k-points give the states these energies in meV per Ni, by the share of Ni–Ni pairs that are opposed: this order (all at 3.90 Å), −322; 2/3 at 3.90 Å, −220; 1/3 at 3.90 Å, −107; no moments, −6.9; parallel, 0. With the full k-points, and relaxed only where that promised a gain, this state lies 301 meV per Ni below the state without moments. Relaxing this order promised next to no gain, so its structure is the one to which the parallel start relaxed. In the list, the states at −107, −6.9 and 0 are metals.", "Band gap (LDA): 1.02 eV, indirect. The least direct gap is 1.04 eV. That is in the zone of the magnetic cell, which is twice as large as the crystal's primitive cell and folds its bands."]}, "run_times": {"this_calculation": ["LDA single point, 14 runs: from 3 s (5 atoms, 128 k-points, spin-polarised) to 8 s (5 atoms, 1,458 k-points, spin-polarised) on 4 vCPUs, summing to 68 s.", "LDA relaxation, 6 runs (5 atoms, spin-polarised, 5 steps): from 5 s (686 k-points) to 13 s (1,458 k-points) on 4 vCPUs, summing to 43 s.", "LDA single point with band energies, 2 runs (10 atoms, 7×7×7 k-mesh, spin-polarised): 6 s (bands at 33 k-points) and 6 s (bands at 6 k-points) on 4 vCPUs.", "Together these used 8.2 vCPU-minutes."]}}